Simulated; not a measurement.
{"formula": "MgCd3Se4", "space_group": "P-43m", "property": "self-trapping of a carrier as a small polaron", "of": {"carrier": "hole"}, "method": {"name": "r²SCAN+rVV10 supercell at one k-point, searched from several distortions in PBEsol, with the carrier's self-interaction avoided by taking its energy from an orbital of the distorted, neutral cell and its forces from a run with a twentieth of it, and corrected for the cell's size", "program": "VASP 6.6.1, with our DFT code for the permittivities, and pydefect 0.10.1 for the correction", "known_error": "In 34 cases in oxides and halides, of which only three were free holes, it agreed with measurement on whether a carrier traps itself."}, "notes": ["The remaining notes are on the crystal's structure and ground state.", "The gap in r²SCAN+rVV10 is typically 20 to 30% too narrow, by our tests."], "caution": "Some of these results are doubtful; see the notes after them.", "structure": {"cell": {"a": 6.057}, "sites": [["Mg", "1a", 0, 0, 0], ["Cd", "3c", 0, 0.5, 0.5], ["Se", "4e", 0.2446, 0.2446, 0.2446]], "relaxed_in": "r²SCAN+rVV10", "starting_structure": "a calculated one from the Open Quantum Materials Database"}, "values": {"trapping_energy_eV": 0.0}, "ground_state": {"method": "r²SCAN+rVV10", "program": "our DFT code", "energy_above_hull_meV_per_atom": 8, "magnetic_order": "none"}, "notes_on_the_results": {"notes": ["The supercell has 48 atoms, and its images lie 10.5 Å apart. In that cell, at one mean-value k-point, away from Γ, VASP relaxed three starting distortions with PBEsol, in which none bound the hole, and then the likeliest that hadn't stayed localised with r²SCAN+rVV10. In r²SCAN+rVV10, at that k-point, the undistorted cell's highest filled orbital is 82% on Se and 17% on Cd, counting only what lies within spheres about the atoms.", "No self-trapped hole was found. Held on a single Se (one with 3 Cd and 1 Mg neighbours), it costs 0.31 eV more than a free hole at the valence-band top, and is on the verge of spreading out. So the trapping energy is given as 0. A large polaron, wider than the cell, isn't ruled out.", "A starting distortion around a single atom was calculated for Se, and for no other element. The valence-band top is mixed with Cd's 4d levels, which r²SCAN+rVV10 puts too high. That favours a free hole, so a hole that would trap itself may have been missed."]}, "run_times": {"this_property": ["Our DFT code, r²SCAN single point, 2 runs (8 atoms): 5 s (54 k-points) and 8 s (256 k-points) on 4 vCPUs.", "Our DFT code, r²SCAN single point with band energies, 2 runs (8 atoms, 54 k-points): 3 s (bands at 2 k-points) and 10 s (bands at 19 k-points) on 4 vCPUs.", "Our DFT code, r²SCAN DFPT Γ-point phonons, permittivity and Born charges with their ground state (8 atoms, 5×5×5 k-mesh, further k-points of its own for the field's response): 40 s on 16 vCPUs (AMD EPYC).", "pydefect, finite-size charge corrections, 4 runs: 2 to 4 s each on 4 vCPUs (AMD EPYC), summing to 12 s."]}}